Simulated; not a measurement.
{"formula": "YPO4", "space_group": "I4_1/amd", "property": "the optical frequencies, with the atoms that move in each", "method": {"name": "lattice dynamics at Γ, starting from the crystal as relaxed in r²SCAN+D3", "program": "our DFT code", "run_in": "r²SCAN+D3", "as_run": ["Our DFT code calculated the vibrations at Γ by perturbation theory in r²SCAN+D3, for the relaxed crystal."], "in_general": "The harmonic frequencies at the zone centre of the primitive cell are calculated in the ground state's own method and magnetic order, for a metal or an insulator. They leave out the longitudinal shift, anharmonicity and the rest of the zone, so they can't show that a crystal is stable. Against 15 or more crystals' measurements, r²SCAN's and HSE06's highest frequency was typically 2 or 3% off, more if soft. Our DFT code gives the force constants, or VASP the forces on displaced atoms, from which our own scripts take them. The scripts impose the crystal's symmetry and the acoustic sum rule, and find the modes."}, "notes": ["Our DFT code calculated the vibrations at Γ by perturbation theory in r²SCAN+D3, for the relaxed crystal."], "values": {"lowest_optical_vibration_at_Γ_in_cm⁻¹": 111, "highest_vibration_at_Γ_without_the_longitudinal_shift_in_cm⁻¹": 1064}, "structure": {"origin_choice": 2, "cell": {"a": 6.879, "c": 6.017}, "sites": [["Y", "4a", 0, 0.75, 0.125], ["P", "4b", 0, 0.25, 0.375], ["O", "16h", 0, 0.0749, 0.2157]], "relaxed_in": "r²SCAN+D3", "starting_structure": "a measured one from the Crystallography Open Database"}, "notes_on_the_results": {"notes": ["Optical vibrations at Γ in cm⁻¹, each with the element that has the largest share of its kinetic energy: 111 (100% O), 153 (×2, 54% O), 184 (83% Y), 207 (×2, 58% Y), 225 (×2, 47% Y), 230 (100% O), 301 (×2, 68% O), 303 (49% Y), 313 (60% O), 326 (100% O), 338 (×2, 93% O), 413 (100% O), 482 (100% O), 514 (×2, 71% O), 553 (100% O), 574 (×2, 77% O), 632 (65% O), 653 (71% O), 988 (100% O), 994 (×2, 59% O), 1001 (100% O), 1025 (×2, 59% O), 1063 (60% O), 1064 (55% O). In a polar crystal these are the transverse frequencies.", "Each element's frequency in cm⁻¹, if one of its atoms moved in every primitive cell, all in step, with the other atoms held, as a root mean square over sites and directions: Y 210, P 737 and O 597. The root mean square of all the frequencies at Γ, with the three acoustic ones as zero, is 579 cm⁻¹."]}, "run_times": {"this_calculation": ["Our DFT code, r²SCAN+D3 DFPT Γ-point phonons with their ground state (12 atoms, 4×4×4 k-mesh): 7 s on 16 vCPUs (AMD EPYC)."]}}